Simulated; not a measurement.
{"formula": "Rb3YSc2Te6", "space_group": "C2/m", "property": "refractive index and optical absorption", "method": {"name": "r²SCAN with spin–orbit coupling, by independent particles, with the shift that would give HSE06's gap without the coupling, and without excitons, local fields or phonons", "program": "dft", "known_error": "In our tests it missed 15 measured gaps of compounds of Tl, Pb or Bi by 0.4 eV on average, mostly too low, and eight refractive indices were 4% too high."}, "notes": ["Each transition is smeared by 0.1 eV, which limits how well an onset is placed.", "The onsets share the error of HSE06's gap. In our tests on 150 semiconductors to which it gave 1 to 4 eV, HSE06 missed the measured gap by 0.3 eV on average, and was up to about 1 eV too narrow in ionic ones.", "The remaining notes are on the crystal's structure and ground state.", "The gap in r²SCAN+rVV10 is typically 20 to 30% too narrow, by our tests.", "With spin–orbit coupling a gap in r²SCAN+rVV10 is usually too narrow, so it needn't be nearer the real one than the gap without."], "structure": {"cell": {"a": 7.563, "b": 13.097, "c": 8.775, "beta": 106.71}, "sites": [["Rb", "2a", 0, 0, 0], ["Rb", "4g", 0, 0.3374, 0], ["Y", "2d", 0, 0.5, 0.5], ["Sc", "4h", 0, 0.1672, 0.5], ["Te", "4i", 0.2196, 0, 0.6937], ["Te", "8j", 0.2376, 0.3276, 0.6955]], "relaxed_in": "r²SCAN+rVV10", "starting_structure": "a calculated one from the Alexandria database"}, "values": {"refractive_index_at_long_wavelengths": 2.54, "electronic_permittivity": 6.44, "refractive_index_at_589_nm": 3.0, "refractive_index_at_589_nm_by_polarisation": {"perpendicular to the ab plane": 2.65, "along b": 3.16, "along a": 3.17}, "birefringence_at_long_wavelengths": 0.201, "birefringence_at_589_nm": 0.519, "abbe_number": null, "onset_of_direct_absorption_at_1_per_μm_eV": 2.16, "onset_above_band_gap_eV": 0.71, "onset_of_direct_absorption_at_10_per_μm_eV": 2.52, "direct_absorption_at_589_nm_per_μm": 0, "efficiency_of_an_ideal_solar_cell_0.5_μm_thick_by_direct_absorption_percent": 11.4}, "ground_state": {"method": "r²SCAN+rVV10", "program": "dft", "energy_above_hull_meV_per_atom": 5, "magnetic_order": "none"}, "notes_on_the_results": {"notes": ["Every transition is moved up by 0.60 eV, which without the coupling would make the least direct gap 2.44 eV, as in HSE06. The coupling narrows r²SCAN's least direct gap by 0.29 eV, to 1.55 eV, which the shift makes 2.16 eV. It narrows r²SCAN's band gap by 0.28 eV, and the same change turns the 1.73 eV in HSE06 into 1.44 eV.", "Some polarisation reaches 1 per μm at 2.16 eV, and at 2.45 eV all of them do, a spread of 0.29 eV. The first polarisation lies along a and the last perpendicular to the ab plane, 90° apart.", "Up to 9 eV, the mean ε₂, smoothed by 0.1 eV, has peaks of 6.0 at 3.2 eV, 7.3 at 4.4 eV and 6.5 at 6.7 eV.", "The mean index rises by 0.4764 from 656 to 486 nm, for an Abbe number of 4.2, which doesn't count, since the crystal absorbs at or near those wavelengths.", "Sunlight (AM1.5G) offers 31.1 mA/cm² above the band gap of 1.44 eV, of which a film 500 nm thick on a mirror, with no reflection at its front, absorbs 11.1 by direct transitions. With only the radiative loss of a perfect absorber with that gap, a film's efficiency would be 11.4%. With so indirect a gap a real film also absorbs with a phonon's help, as silicon does, and could be far more efficient.", "Without the coupling, by the same functional and shift, absorption would reach 1 per μm at 2.44 eV, which is 0.71 eV above its band gap of 1.73 eV; the spread between polarisations would be 0.26 eV; the index at 589 nm would be 2.90; a film's efficiency would be 8.9%."]}, "run_times": {"this_property": ["r²SCAN single point, 2 runs (12 atoms): 10 s (3×3×3 k-mesh) and 22 s (100 k-points) on 4 vCPUs (Intel Xeon).", "r²SCAN single point with band energies (12 atoms, 3×3×3 k-mesh, bands at 73 k-points): 14 s on 16 vCPUs (Intel Xeon).", "r²SCAN single point with band energies, 2 runs (12 atoms, 3×3×3 k-mesh): 13 s (bands at 15 k-points) and 19 s (bands at 33 k-points) on 4 vCPUs (Intel Xeon).", "HSE06 single point with band energies (12 atoms, 36 k-points, bands at 4 k-points): 30 s on 32 vCPUs (Intel Xeon).", "r²SCAN+SOC single point with band energies (12 atoms, 3×3×3 k-mesh, with a search for the band edges over many further k-points): 26 s on 16 vCPUs (Intel Xeon).", "r²SCAN+SOC single point with independent-particle optics (12 atoms, 63 k-points, 504-point k-mesh for the optics, 330 bands): 10 min on 16 vCPUs (Intel Xeon).", "r²SCAN single point with independent-particle optics (12 atoms, 63 k-points, 504-point k-mesh for the optics, 165 bands): 1.7 min on 16 vCPUs (Intel Xeon).", "r²SCAN single point with independent-particle optics (12 atoms, 45 k-points, 165 bands, k·p interpolation between the k-points): 1.7 min on 4 vCPUs (Intel Xeon).", "Together these used 3.8 vCPU-hours."]}}